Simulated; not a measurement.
{"property": "migration barrier of a dopant or an impurity", "host": "ZnS", "host_structure": "zinc-blende", "guest": "Hf", "defect": "interstitial Hf", "charge": 4, "unpaired_electrons": 0, "choice_of_charge": "A rough first look in r²SCAN tried the charges +4, +3, +2, +1 and 0. This one was taken as the lowest of those over part of the gap. It needn't be the stable one at a given Fermi level.", "definition": "The highest point of the lowest path that was found on which the guest can travel without end in at least one direction, counted from the defect's lowest form (a form is a relaxed local minimum), at a fixed charge and spin. As for diffusion in equilibrium, the path needn't pass through that form, though a guest that starts there has to get out of it first. The guest may take a host atom's site while that atom stays beside it (within 3.3 Å for the lowest form, unless the path has a lower one, and about 4.7 Å on the way, or 0.3 Å more in the larger cell). It leaves out the energy to form the defect, and any trapping at others.", "method": "Plane-wave PAW DFT in our DFT code, on the host's r²SCAN lattice, with the supercell fixed and all atoms free. Forms were relaxed from many starts and joined by climbing-image elastic bands, in r²SCAN at 420 eV, in 64 sites with 2×2×2 k-points. The search then went on from its low forms and hops in 216 sites with one mean-value k-point. In all it took 111 relaxations and 49 bands in r²SCAN. r²SCAN's barrier is from single points on the deciding structures, at 520 eV with 2×2×2 k-points. HSE06's adds to each of those the change from r²SCAN to HSE06 in the 64-site cell, where both relaxed the forms and the bands. HSE06 had no search of its own. The barrier has no spin polarisation. Single points at 420 eV, with the searches' k-points, then tested the lowest form and the highest saddle against r²SCAN's triplet and, if that lay under 2.5 eV above, against a start with opposite spins. Warnings about magnetism can come from those. A charged cell has a uniform background, and no correction, which would nearly cancel in a barrier. There is no zero-point, thermal, spin–orbit or added dispersion term.", "known_errors": "Against measured barriers of interstitials, r²SCAN missed 13 in covalent semiconductors, mostly silicon, by 0.11 eV on average (at worst 0.75 too low); 5 of H, Li and He in TiO₂, SnO₂ and In₂O₃ by 0.42 eV on average (at worst 1.15 too low); and 10 loosely measured ones, most in nitrides, by 0.43 eV on average (at worst 1.15 too low). HSE06 did about as well. None was of a halogen or in HfO₂, ZrO₂ or Al₂O₃, and a measured barrier can include trapping or be along a harder direction. The search can miss a lower form or path. A second one, with other random starts and twice the effort, moved 3 of 97 barriers by over 0.1 eV. VASP, on the same structures, came within 0.02 eV of 18 r²SCAN barriers of closed-shell defects in hosts with a gap, on average, and 0.11 at worst.", "doubts": ["Some of these results are doubtful; see the notes after them."], "migration_barrier_eV": {"r2SCAN": 0.89, "HSE06": 0.86}, "r2SCAN_barrier_is_for_travel": "in all three dimensions", "directions": {"about": "These are r²SCAN's as relaxed, and those by extent count from form A. Directions and planes are in the conventional cell, and stand for their equivalents, which together may span more dimensions than one path does. All but the lowest had a lighter search, and so are upper bounds.", "r2SCAN_barriers_by_extent_of_travel_eV": {"in all three dimensions": 0.9}, "if_it_never_rests_on_a_host_site": {"r2SCAN_barrier_eV": 1.47, "from_a_form_whose_r2SCAN_energy_is_eV": 0.28, "which_is": "Hf between the sites. Nearest to the guest are 4 S at 2.35 to 2.36 Å."}}, "path": {"about": "Structures and energies here are r²SCAN's as relaxed, before the final single points, and energies count from form A. A letter stands for all of a form's copies by symmetry, and a hop may be taken either way. Up to five of the lowest forms are listed, with those on the path. Other atoms than those named may lie well off their sites.", "forms": {"A": {"r2SCAN_energy_eV": 0.0, "is": "Hf on a site of Zn, with a displaced Zn atom 3.0 Å from it. Nearest to the guest are 4 S at 2.38 to 2.42 Å."}, "B": {"r2SCAN_energy_eV": 0.28, "is": "Hf between the sites. Nearest to the guest are 4 S at 2.35 to 2.36 Å."}, "C": {"r2SCAN_energy_eV": 0.49, "is": "Hf between the sites. Nearest to the guest are 6 S at 2.58 to 2.60 Å and 4 Zn at 2.76 Å."}, "D": {"r2SCAN_energy_eV": 0.53, "is": "Hf between the sites, with a displaced Zn atom 3.8 Å from it. Nearest to the guest are 3 S at 2.42 to 2.49 Å, 3 S at 2.79 to 2.87 Å and 3 Zn at 2.86 to 2.98 Å."}}, "hops": [{"hop": 1, "between": ["D", "A"], "largest_moves": "Hf by 1.8 Å", "r2SCAN_energies_along_it_eV": [0.53, 0.9, 0.47, 0.11, 0.0], "is_the_highest": true}, {"hop": 2, "between": ["C", "D"], "largest_moves": "Zn by 2.2 Å and Hf by 0.5 Å", "r2SCAN_energies_along_it_eV": [0.49, 0.53, 0.62, 0.75, 0.66, 0.53]}], "a_sequence_of_hops_that_repeats": [1, 2, 2, 1], "at_the_highest_saddle": "Nearest to the guest are 3 S at 2.38 to 2.44 Å."}, "r2SCAN_as_relaxed_by_sites_in_the_supercell_eV": {"64": 0.89, "216": 0.9, "64, for the larger cell's form and saddle": 0.89}, "structures": {"about": "The cells are the host's r²SCAN ones. The atoms are those within 4.5 Å of the guest, in Å from it, as r²SCAN relaxed them. The saddle needn't lie beside the lowest form.", "space_group": "F-43m (216)", "conventional_cell_ang": [[5.389, 0.0, 0.0], [0.0, 5.389, 0.0], [0.0, 0.0, 5.389]], "supercell_ang": [[0.0, -16.167, 0.0], [-16.167, 0.0, 0.0], [0.0, 0.0, -16.167]], "lowest_form": ["Hf 0.00 0.00 0.00", "S 1.42 -1.28 -1.43", "S -1.43 -1.28 1.42", "S -1.32 1.54 -1.32", "S 1.32 1.54 1.31", "Zn -0.01 3.00 -0.01", "Zn 0.06 -2.66 2.79", "Zn 2.79 -2.66 0.06", "Zn -2.80 -2.66 -0.07", "Zn -0.07 -2.66 -2.80", "Zn 2.79 0.19 -2.80", "Zn -2.80 0.19 2.79", "Zn 2.92 -0.05 2.92", "Zn -2.92 -0.04 -2.92", "Zn 2.97 2.98 -0.14", "Zn -0.14 2.98 2.97", "Zn -2.98 2.98 0.13", "Zn 0.13 2.98 -2.98", "S 1.35 -3.91 1.35", "S -1.36 -3.91 -1.36", "S 1.33 -1.20 4.06", "S 4.06 -1.20 1.33", "S -4.07 -1.20 -1.34", "S -1.34 -1.20 -4.07"], "highest_saddle": ["Hf 0.00 0.00 0.00", "S 2.15 0.71 0.73", "S -0.73 0.71 -2.15", "S -0.79 -2.17 0.78", "Zn 0.79 2.13 2.14", "Zn -2.15 2.13 -0.79", "S 1.83 -1.82 -1.84", "Zn -2.26 -0.65 2.26", "S -0.61 3.21 0.61", "S -0.60 0.60 3.26", "S -3.27 0.60 0.60", "Zn 0.65 -3.36 -0.65", "Zn 3.50 2.10 -0.77", "Zn 0.77 2.10 -3.50", "Zn 3.50 -0.77 2.12", "Zn -2.12 -0.77 -3.51", "Zn 0.81 -3.56 2.30", "Zn -2.30 -3.56 -0.81", "S 2.06 3.35 -2.06", "S 2.08 -2.06 3.40", "S -3.40 -2.06 -2.08"]}, "notes_on_the_results": {"doubts": ["In r²SCAN a form with the displaced host atom further from the guest, or the host further rearranged, lies up to 0.3 eV below the lowest compact form. It isn't the zero here, so the barrier may be too low by that much, or the defect may break up before it travels."]}, "warnings_in_any_run_including_those_set_aside": {"cutoff_below_recommended": "The cutoff of 420 eV is below the recommended 500 eV.", "changed_orbitals": "An atom's p, d or f electrons moved to other orbitals or atoms between two SCF runs.", "lost_moment": "An atom or the cell lost its initial magnetic moment.", "neb_end_point": "The last end point is at least 0.595 eV higher than another geometry on the same side of the energy maximum, so the barrier from this end point is underestimated."}, "run_times": ["a first look at one charge, with several r²SCAN relaxations side by side, in our DFT code (65 atoms): 571 s on 16 vCPUs (AMD EPYC).", "a stretch of the search, which is many r²SCAN relaxations and elastic bands, in our DFT code, 3 runs (65 to 217 atoms): 3,140 to 6,410 s each on 16 vCPUs (AMD EPYC).", "r²SCAN single point, in our DFT code, 2 runs (65 atoms): 42 to 70 s each on 16 vCPUs (AMD EPYC).", "r²SCAN single point, at the higher cutoff and on the finer mesh, in our DFT code, 3 runs (217 atoms): 299 to 385 s each on 16 vCPUs (AMD EPYC).", "relaxations in r²SCAN and then in HSE06, in our DFT code (65 atoms): 223 s on 16 vCPUs (AMD EPYC).", "elastic bands in r²SCAN and then in HSE06, with their ends' relaxations, in our DFT code, 2 runs (65 atoms): 756 to 757 s each on 16 vCPUs (AMD EPYC).", "HSE06 single point, in our DFT code (65 atoms): 140 s on 16 vCPUs (AMD EPYC).", "r²SCAN single points that test a closed shell against spin-polarised states, in our DFT code (217 atoms): 734 s on 16 vCPUs (AMD EPYC).", "r²SCAN and HSE06 single points that test a closed shell against spin-polarised states, in our DFT code, 2 runs (65 atoms): 494 to 617 s each on 16 vCPUs (AMD EPYC)."]}